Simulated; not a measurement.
{"formula": "HgPu(PO4)2", "space_group": "C2/m", "property": "magnetic ground state among collinear orders", "method": {"name": "r²SCAN+U (U = 1 eV on Pu)", "program": "dft", "known_error": "Our tests don't give its error for the magnetic order of a compound of Np or Pu, and it can choose the wrong order, or give one to a crystal that really has none."}, "notes": ["The moments are spins alone, and a site's is that within a sphere whose radius is about 0.4 of its atom's shortest bond.", "The values with spin–orbit coupling rest on a further run, with no atom moved and the spins started along c. All the others leave it out. A small change in an actinide's spin doesn't show that the coupling matters little.", "The moments on plutonium are the spins alone, without the orbital moment, which opposes the spin and is usually as large or larger. The real moments on plutonium, and their order, may be quite different, or they may vanish."], "caution": "Some of these results are doubtful; see the notes after them.", "structure": {"cell": {"a": 8.77, "b": 5.702, "c": 7.679, "beta": 101.09}, "sites": [["Hg", "2a", 0, 0, 0], ["Pu", "2c", 0, 0, 0.5], ["P", "4i", 0.3275, 0, 0.2704], ["O", "4i", 0.2248, 0, 0.4111], ["O", "4i", 0.2319, 0, 0.0794], ["O", "8j", 0.0699, 0.2788, 0.7062]], "relaxed_in": "r²SCAN+U (U = 1 eV on Pu)", "starting_structure": "a calculated one from the Alexandria database"}, "values": {"magnetic_order": "ferromagnetic", "kind_of_order_is_decided_in_this_method": false, "net_moment_μB_per_formula_unit": 4.0, "magnetisation_T": 0.25, "site_moments_μB": {"Pu": 3.56}, "with_spin_orbit": {"sizes_of_spin_moments_μB": {"Pu": 3.4}, "net_spin_moment_μB_per_formula_unit": 3.86}, "without_it_on_the_same_k_points": {"sizes_of_spin_moments_μB": {"Pu": 3.56}, "net_spin_moment_μB_per_formula_unit": 4.0}, "list_of_orders": [{"order": "spins opposed in half of the Pu–Pu pairs at 5.23 Å and all at 7.68 Å", "energy_meV_per_magnetic_atom": 0.0}, {"order": "parallel spins", "energy_meV_per_magnetic_atom": 0}, {"order": "spins opposed in half of the Pu–Pu pairs at 5.23 Å and none at 7.68 Å", "energy_meV_per_magnetic_atom": 0.0}, {"order": "spins opposed in none of the Pu–Pu pairs at 5.23 Å and all at 7.68 Å", "energy_meV_per_magnetic_atom": 0.1}, {"order": "spins opposed in all of the Pu–Pu pairs at 5.23 Å and all at 7.68 Å", "energy_meV_per_magnetic_atom": 0.5}]}, "ground_state": {"method": "r²SCAN+U", "program": "dft", "energy_above_hull_meV_per_atom": 0}, "notes_on_the_results": {"notes": ["By their coarse meshes of k-points, the list's energies can be several meV off.", "The lowest orders that were compared lie within 1 meV per magnetic atom of each other, so in this method the crystal would order only below about 10 K, if at all, unless other pairs of spins couple more strongly.", "The magnetic order is undecided, since the lowest states are too close to rank with confidence. One of them has opposed spins and no net moment, and the values are for another.", "No state is clearly lower than this one, of those found from six collinear starts. The list's distances and energies, per Pu, are from rougher runs with fewer k-points, on the structure relaxed from parallel spins. With the full k-points, and relaxed only where that promised a gain, the best other state lies 0.1 meV per Pu lower. That is so slight that parallel spins are shown by convention. The gap depends on the order: in r²SCAN+U and on the same k-points, another state, with opposed spins and no net moment, has a gap that is 0.33 eV wider. The list leaves out further states, from +0.6 up.", "The electrons with a U may settle in several states, and this is the lowest that a search found in this cell."]}}